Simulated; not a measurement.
{"formula": "CoGaSe3", "space_group": "Pnma", "property": "spin–orbit splittings at the band edges", "method": {"name": "r²SCAN with spin–orbit coupling", "program": "dft", "known_error": "In our tests on 11 semiconductors with no atom heavier than tellurium, r²SCAN's split-off energies were typically 5% under the measured ones (in Carrier and Wei, arXiv:cond-mat/0403409), while its gaps are usually too narrow, and its spin splittings have had only one test against measurement (Sakano et al., arXiv:1205.3005)."}, "notes": ["The bands, and so the gap, were made self-consistent with spin–orbit coupling, with no atom moved.", "The crystal has an inversion, which with time reversal keeps every level twofold, so no band's spins are split."], "values": {"r²SCAN_gap_without_the_coupling_eV": 1.07, "r²SCAN_gap_with_the_coupling_eV": 0.95, "valence_top_at": "Γ", "conduction_bottom_at": "Γ", "valence_spin_splitting_meV": 0, "valence_spin_splitting_coefficient_α_eV_Å": 0, "conduction_spin_splitting_meV": 0, "conduction_spin_splitting_coefficient_α_eV_Å": 0}, "structure": {"cell": {"a": 10.051, "b": 3.666, "c": 12.174}, "sites": [["Co", "4c", 0.0917, 0.25, 0.1047], ["Ga", "4c", 0.2599, 0.25, 0.7925], ["Se", "4c", 0.0629, 0.25, 0.9091], ["Se", "4c", 0.0885, 0.25, 0.3078], ["Se", "4c", 0.2459, 0.25, 0.597]], "relaxed_in": "r²SCAN", "starting_structure": "a calculated one from the Alexandria database"}, "ground_state": {"method": "r²SCAN", "program": "dft", "energy_above_hull_meV_per_atom": 48, "magnetic_order": "none"}, "notes_on_the_results": {"notes": ["Without the coupling, neither edge is a threefold level that lies clear of the other bands, so no split-off energy is given.", "The remaining notes are on the crystal's structure and ground state.", "At its size, the gap in r²SCAN is typically 20 to 40% too narrow, by our tests, and can be under half the real one."]}, "run_times": {"this_property": ["r²SCAN+SOC single point with band energies (20 atoms, 20 k-points, with a search for the band edges over many further k-points): 30 s on 16 vCPUs (AMD EPYC)."]}}